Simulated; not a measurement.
{"formula": "HfTaMnFe", "space_group": "P4mm", "property": "Bader charges", "method": {"name": "r²SCAN, with Bader's analysis of the density", "program": "our DFT code", "known_error": "In our tests on over 100 crystals, our DFT code's and VASP's mean charges of an element differed by 0.01 e in the median, and by about 0.3 e at most, in perchlorates, where our DFT code's match a calculation with all the electrons."}, "notes": ["A Bader charge is not an oxidation state: in a salt it's usually smaller, and in an alloy it also counts how the atoms share the space.", "Our own script averages the atoms' charges, and gives any maximum of the density on a bond between two like atoms of a non-metal or metalloid to those atoms.", "Electrons between the atoms, as in an electride, count as an atom's unless the density has a maximum there.", "The values leave out spin–orbit coupling.", "The remaining notes are on the crystal's structure and ground state.", "r²SCAN puts the magnetic metals Cr, Fe and Co too low in energy beside many of their compounds, so one that has been made can seem unstable, most of all where that element is among its competing phases.", "r²SCAN can give a metal moments that are too large, or that the real one lacks, and can choose the wrong order."], "values": {"mean_charges_e": {"Hf": 1.24, "Ta": 0.77, "Mn": -0.92, "Fe": -1.08}, "mean_basin_volumes_Å3": {"Hf": 13.7, "Ta": 14.8, "Mn": 15.0, "Fe": 15.5}}, "structure": {"cell": {"a": 3.092, "c": 6.172}, "sites": [["Hf", "1a", 0, 0, 0], ["Ta", "1a", 0, 0, 0.497], ["Mn", "1b", 0.5, 0.5, 0.2624], ["Fe", "1b", 0.5, 0.5, 0.7387]], "relaxed_in": "r²SCAN", "starting_structure": "a calculated one from the Alexandria database"}, "ground_state": {"method": "r²SCAN", "program": "our DFT code", "energy_above_hull_meV_per_atom": 82, "magnetic_order": "antiferromagnetic"}, "run_times": {"this_property": ["Our DFT code, r²SCAN single point with Bader charges (8 atoms, 1,944 k-points, spin-polarised): 78 s on 16 vCPUs (AMD EPYC)."]}}